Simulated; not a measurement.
{"formula": "Sc3InS6", "space_group": "R3", "property": "electric field gradients and quadrupole couplings", "method": {"name": "r²SCAN", "program": "dft", "known_error": "In our tests on 74 crystals, 83 quadrupole couplings of various elements lay typically 10% from the measured ones, and within 25% four times in five, though small ones can be far off."}, "notes": ["The gradients are for atoms at rest. Vzz is the tensor's principal value of largest size. A coupling is the size of eQVzz/h, for the isotope's tabulated quadrupole moment Q (Stone, IAEA, INDC(NDS)-0833, 2021). A site's number counts its element's sites in the structure's order.", "Spin–orbit coupling is left out, which can move the gradients at and beside In. In our tests it moved some heavy elements' by next to nothing, and Bi's in Bi₂Se₃ by over half.", "The remaining notes are on the crystal's structure and ground state.", "The gap in r²SCAN is typically 20 to 30% too narrow, by our tests."], "caution": "Some of these results are doubtful; see the notes after them.", "structure": {"cell": {"a": 6.495, "c": 17.626}, "sites": [["Sc", "3a", 0, 0, 0], ["Sc", "3a", 0, 0, 0.1958], ["Sc", "3a", 0, 0, 0.5049], ["In", "3a", 0, 0, 0.7017], ["S", "9b", 0.0015, 0.69, 0.5972], ["S", "9b", 0.0107, 0.3102, 0.0975]], "relaxed_in": "r²SCAN", "starting_structure": "a calculated one from the Alexandria database"}, "values": {"sites": {"Sc1": {"Vzz_1e21_V_per_m2": 0.177, "asymmetry": 0.0, "isotope": "45Sc", "quadrupole_coupling_size_MHz": 0.941, "highest_NQR_line_MHz": 0.202}, "Sc2": {"Vzz_1e21_V_per_m2": 0.118, "asymmetry": 0.0, "isotope": "45Sc", "quadrupole_coupling_size_MHz": 0.626, "highest_NQR_line_MHz": 0.134}, "Sc3": {"Vzz_1e21_V_per_m2": 0.02, "asymmetry": 0.0, "isotope": "45Sc", "quadrupole_coupling_size_MHz": 0.108, "highest_NQR_line_MHz": 0.023}, "In": {"Vzz_1e21_V_per_m2": 2.52, "asymmetry": 0.0, "Vzz_axis": "along c", "isotope": "115In", "quadrupole_coupling_size_MHz": 47.0, "highest_NQR_line_MHz": 7.83}, "S1": {"Vzz_1e21_V_per_m2": 3.89, "asymmetry": 0.95, "isotope": "33S", "quadrupole_coupling_size_MHz": 6.52, "highest_NQR_line_MHz": 3.72}, "S2": {"Vzz_1e21_V_per_m2": 6.55, "asymmetry": 0.59, "isotope": "33S", "quadrupole_coupling_size_MHz": 11.0, "highest_NQR_line_MHz": 5.8}}}, "ground_state": {"method": "r²SCAN", "program": "dft", "energy_above_hull_meV_per_atom": 45, "magnetic_order": "none"}, "notes_on_the_results": {"notes": ["By Löwdin's projections, In's p orbital along the axis of Vzz holds 0.51 electrons, and the two across it 0.52 each on average. These counts move charge from anions to cations, so they compare only between sites with like neighbours, and to about 0.03 electron. In our tests an imbalance of under 0.2 electron followed the gradient poorly.", "Where the asymmetry is near 1, Vzz's sign and axis say little."]}, "run_times": {"this_property": ["r²SCAN single point with electric field gradients (10 atoms, 6×6×6 k-mesh): 32 s on 4 vCPUs (Intel Xeon).", "r²SCAN single point (10 atoms, 6×6×6 k-mesh): 22 s on 4 vCPUs (AMD EPYC).", "Together these used 3.6 vCPU-minutes."]}}